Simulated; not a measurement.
{"formula": "TiNi", "space_group": "Pm-3m", "property": "relaxed structure and ground state", "method": {"name": "PBE", "program": "VASP 6.6.1", "in_general": "The crystal is relaxed with density functional theory in VASP, a plane-wave PAW code, using PBE, a GGA functional, with spin. DFT starts from a learned potential's guess (PET-MAD or PET-OMat) where that lies near the starting structure, and from the starting structure too where the guess goes far. A few collinear magnetic orders are tried wherever a moment survives, and the relaxation keeps the starting symmetry unless such an order lowers it. All this is at 0 K, for perfectly ordered crystals, without zero-point energy, spin–orbit coupling, a Hubbard U or long-range dispersion forces. VASP gives the energies, forces and stresses, and our own optimiser moves the atoms and the cell, with the stress corrected for the finite cutoff."}, "values": {"volume_Å3_per_atom": 13.65, "density_g_per_cm3": 6.48, "formation_energy_eV_per_atom": -0.362, "band_gap_eV": 0.0, "magnetic_order": "none"}, "structure": {"cell": {"a": 3.011}, "sites": [["Ti", "1a", 0, 0, 0], ["Ni", "1b", 0.5, 0.5, 0.5]], "relaxed_in": "PBE", "starting_structure": "a calculated one from the Materials Project", "before_relaxation": {"space_group": "Pm-3m", "cell": {"a": 2.988}, "sites": [["Ti", "1a", 0, 0, 0], ["Ni", "1b", 0.5, 0.5, 0.5]]}}, "notes_on_the_results": {"notes": ["Relaxed TiNi: space group Pm-3m, 2 atoms in the primitive cell, 13.65 Å³ per atom, 6.48 g/cm³", "Neighbours: Ti has 8 Ni at 2.61 Å and 6 Ti at 3.01 Å. Ni has 8 Ti at 2.61 Å and 6 Ni at 3.01 Å.", "Formation energy: −0.362 eV per atom, from hcp Ti (space group P6_3/mmc) and ferromagnetic fcc Ni (space group Fm-3m).", "Magnetism: no moments. No lower state came from starting with parallel or opposed spins.", "Band gap (PBE): none, so it is a metal. The density of states at the Fermi level, averaged over about 0.1 eV, is 1.39 per eV per atom."]}, "run_times": {"this_calculation": ["VASP, PBE single point, 8 runs (light settings): from 4 s (2 atoms, 1,458 k-points) to 97 s (4 atoms, 1,024 k-points, spin-polarised) on 16 vCPUs (AMD EPYC), summing to 4.9 min.", "The learned potential PET-OMat, finite-difference Hessian to precondition DFT's relaxation, 2 runs (2 atoms): 9 s each on 4 vCPUs (AMD EPYC).", "VASP, PBE relaxation, 2 runs (2 atoms): 20 s (4,000 k-points, 2 steps) and 55 s (2,048 k-points, 6 steps) on 16 vCPUs (AMD EPYC).", "VASP, PBE single point with band energies (2 atoms, 1,458 k-points, bands at 146 k-points): 21 s on 16 vCPUs (AMD EPYC).", "Together these used 1.8 vCPU-hours."]}}